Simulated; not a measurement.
{"formula": "C26H38N4O8P2", "space_group": "P-1", "property": "refractive index and optical absorption", "method": {"name": "r²SCAN+rVV10 by independent particles, moved to HSE06's gap, without excitons, local fields, phonons or spin–orbit coupling", "program": "dft", "known_error": "In our tests on three crystals of molecules or rare-gas atoms the refractive index was 6 to 9% too high, partly because their relaxed cells are denser than the measured ones."}, "notes": ["Local fields, which are strong in a molecule or a molecular ion, would lower the index most along its bonds, and can halve the birefringence, though they hardly changed a carbonate's.", "The onsets rest on HSE06's gap, which is too narrow in such crystals, and leave out excitons, which lower a real edge and so take back much of that error, or reverse it. In our two tests, that gap lay 0.3 and 0.4 eV above the measured edge of absorption.", "Coordinates of k are in the reciprocal axes of the conventional cell.", "The remaining notes are on the crystal's structure and ground state.", "In a crystal of molecules, the gap in r²SCAN+rVV10 was typically 35 to 45% narrower than by G₀W₀ in our tests."], "values": {"refractive_index_at_long_wavelengths": 1.77, "electronic_permittivity": 3.13, "refractive_index_at_589_nm": 1.83, "refractive_index_at_589_nm_by_polarisation": {"at 46° from a": 1.62, "at 40° from c": 1.82, "at 21° from b": 2.01}, "birefringence_at_long_wavelengths": 0.327, "birefringence_at_589_nm": 0.392, "abbe_number": 17, "onset_of_direct_absorption_at_1_per_μm_eV": 3.82, "onset_above_band_gap_eV": 0.07, "onset_of_direct_absorption_at_10_per_μm_eV": 3.86, "direct_absorption_at_589_nm_per_μm": 0, "efficiency_of_an_ideal_solar_cell_0.5_μm_thick_by_direct_absorption_percent": 0.2}, "structure": {"cell": {"a": 6.938, "b": 9.92, "c": 10.387, "alpha": 99.57, "beta": 95.45, "gamma": 108.42}, "sites": [["C", "2i", 0.0033, 0.3082, 0.4766], ["C", "2i", 0.06, 0.5689, 0.4877], ["C", "2i", 0.106, 0.8365, 0.4927], ["C", "2i", 0.1753, 0.3233, 0.4161], ["C", "2i", 0.2265, 0.3048, 0.9863], ["C", "2i", 0.2367, 0.5784, 0.4272], ["C", "2i", 0.2356, 0.4432, 0.0375], ["C", "2i", 0.2564, 0.5469, 0.9556], ["C", "2i", 0.262, 0.3594, 0.7768], ["C", "2i", 0.268, 0.4986, 0.8206], ["C", "2i", 0.2584, 0.7304, 0.1419], ["C", "2i", 0.2741, 0.785, 0.9154], ["C", "2i", 0.2911, 0.4576, 0.3912], ["H", "2i", -0.0071, 0.8887, 0.4716], ["H", "2i", 0.0633, 0.0507, 0.2024], ["H", "2i", 0.1265, 0.6564, 0.1732], ["H", "2i", 0.1817, 0.8276, 0.4055], ["H", "2i", 0.1479, 0.7397, 0.8321], ["H", "2i", 0.2087, 0.2217, 0.0452], ["H", "2i", 0.2255, 0.2308, 0.3909], ["H", "2i", 0.2253, 0.471, 0.1411], ["H", "2i", 0.2312, 0.1573, 0.8184], ["H", "2i", 0.2743, 0.3179, 0.6759], ["H", "2i", 0.2595, 0.8835, 0.9706], ["H", "2i", 0.2452, 0.838, 0.157], ["H", "2i", 0.2838, 0.5705, 0.7516], ["H", "2i", 0.2966, 0.0701, 0.2328], ["H", "2i", 0.3328, 0.6821, 0.412], ["H", "2i", 0.3978, 0.7353, 0.204], ["H", "2i", 0.4282, 0.4658, 0.3465], ["H", "2i", 0.4193, 0.8129, 0.8762], ["H", "2i", 0.4238, 0.1035, 0.4869], ["P", "2i", 0.2995, 0.964, 0.626], ["O", "2i", 0.1859, 0.0573, 0.1617], ["O", "2i", 0.2038, 0.9925, 0.7472], ["O", "2i", 0.3619, 0.1108, 0.5719], ["O", "2i", 0.4818, 0.9116, 0.6416], ["N", "2i", 0.2405, 0.2645, 0.8578], ["N", "2i", 0.2646, 0.6829, 1.0028]], "relaxed_in": "r²SCAN+rVV10", "starting_structure": "a measured one from the Crystallography Open Database"}, "ground_state": {"method": "r²SCAN+rVV10", "program": "dft", "energy_above_hull_meV_per_atom": 147, "magnetic_order": "none"}, "notes_on_the_results": {"notes": ["Every transition is moved up by 0.70 eV, which makes the least direct gap 3.82 eV, as in HSE06. The band gap in HSE06 is 3.75 eV, and without phonons nothing is absorbed between the two.", "The transition across r²SCAN+rVV10's least direct gap, at the zone-boundary point k = (0.5, 0, 0), is weak: its Kane energy 2|p|²/m is 0.25 eV, as a mean over polarisations. The first transition at that point whose mean Kane energy is 1 eV or more lies 0.63 eV higher. But absorption is strong just above that gap, so the transition across the least direct gap doesn't describe the edge.", "Some polarisation reaches 1 per μm at 3.82 eV, and at 4.17 eV all of them do, a spread of 0.35 eV. The first polarisation lies at 44° from a and the last at 47° from a, 81° apart.", "Up to 11 eV, the mean ε₂, smoothed by 0.1 eV, has 5 peaks, of which the lowest in energy and the most prominent are 1.6 at 4.0 eV, 4.4 at 4.8 eV, 1.7 at 5.7 eV and 1.7 at 6.4 eV."]}, "run_times": {"this_property": ["HSE06 single point with band energies (78 atoms, 12 k-points, bands at 7 k-points): 46 s on 32 vCPUs (Intel Xeon).", "r²SCAN+rVV10 single point with independent-particle optics (78 atoms, 36 k-points, 282 bands, k·p interpolation between the k-points): 74 s on 16 vCPUs (Intel Xeon).", "r²SCAN+rVV10 single point with independent-particle optics (78 atoms, 36 k-points, 1 k-point for the optics, 105 empty bands): 46 s on 16 vCPUs (Intel Xeon).", "Together these used 57 vCPU-minutes."]}}